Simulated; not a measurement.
{"formula": "ZrTe2", "space_group": "P-3m1", "property": "Raman spectrum", "method": {"name": "harmonic modes at Γ, from force constants by displacements in r²SCAN+rVV10", "program": "The DFT code, with our own scripts for the modes and their symmetries", "known_error": "In our tests on 8 metals, half of 23 measured Raman lines were met within 2.1%, but three were 13 to 15% off."}, "notes": ["The lines' areas aren't calculated.", "The k-points can move a metal's low modes far: in our tests a denser mesh raised one by half in one metal, and made a large imaginary one real in another.", "The values leave out spin–orbit coupling."], "caution": "Some of these results are doubtful; see the notes after them.", "structure": {"cell": {"a": 3.991, "c": 6.723}, "sites": [["Zr", "1a", 0, 0, 0], ["Te", "2d", "1/3", "2/3", 0.2631]], "relaxed_in": "r²SCAN+rVV10", "starting_structure": "a calculated one from the Materials Project"}, "values": {"lines_allowed_by_symmetry": 2, "strongest_line_cm-1": null, "strongest_line_percent_of_area": null, "strongest_line_efficiency_1e-9_per_cm_per_sr": null, "total_efficiency_1e-9_per_cm_per_sr": null, "lines": [{"frequency_cm-1": 104, "symmetry": "Eg", "kinetic_energy_and_motion": "Te 100%"}, {"frequency_cm-1": 143, "symmetry": "A1g", "kinetic_energy_and_motion": "Te 100%"}], "optical_modes_by_where_symmetry_allows_them": {"Raman": "A1g + Eg", "infrared": "A2u + Eu"}}, "ground_state": {"method": "r²SCAN+rVV10", "program": "dft", "energy_above_hull_meV_per_atom": 0, "magnetic_order": "none"}, "notes_on_the_results": {"notes": ["In r²SCAN+rVV10 the crystal has no gap, so any laser would be in resonance.", "A separate calculation of its harmonic spectrum, by frozen waves, found no imaginary mode at its own wavevectors.", "The remaining notes are on the crystal's structure and ground state.", "Spin–orbit coupling takes the ground state's density of states at the Fermi level from 0.20 to 0.26 per eV per atom."]}, "run_times": {"this_property": ["r²SCAN+rVV10 finite-difference Γ-point phonons with their ground state (3 atoms, 2,890 k-points): 37 s on 16 vCPUs (AMD EPYC)."]}}